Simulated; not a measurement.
{"formula": "Ti2Nb2VB6", "space_group": "Cmmm", "property": "electric field gradients and quadrupole couplings", "method": {"name": "r²SCAN", "program": "dft", "known_error": "In our tests on 74 crystals, 83 quadrupole couplings of various elements lay typically 10% from the measured ones, and within 25% four times in five, though small ones can be far off."}, "notes": ["The gradients are for atoms at rest. Vzz is the tensor's principal value of largest size. A coupling is the size of eQVzz/h, for the isotope's tabulated quadrupole moment Q (Stone, IAEA, INDC(NDS)-0833, 2021). A site's number counts its element's sites in the structure's order."], "caution": "Some of these results are doubtful; see the notes after them.", "values": {"sites": {"Ti": {"Vzz_1e21_V_per_m2": -1.26, "asymmetry": 0.43, "isotope": "49Ti", "quadrupole_coupling_size_MHz": 7.54, "highest_NQR_line_MHz": 1.58}, "Nb": {"Vzz_1e21_V_per_m2": -3.58, "asymmetry": 0.22, "isotope": "93Nb", "quadrupole_coupling_size_MHz": 27.7, "highest_NQR_line_MHz": 4.6}, "V": {"Vzz_1e21_V_per_m2": -4.76, "asymmetry": 0.76, "isotope": "51V", "quadrupole_coupling_size_MHz": 5.98, "highest_NQR_line_MHz": 1.2}, "B1": {"Vzz_1e21_V_per_m2": -0.26, "asymmetry": 0.07, "Vzz_axis": "along c", "isotope": "11B", "quadrupole_coupling_size_MHz": 0.257, "highest_NQR_line_MHz": 0.128}, "B2": {"Vzz_1e21_V_per_m2": -0.2, "asymmetry": 0.16, "Vzz_axis": "along a", "isotope": "11B", "quadrupole_coupling_size_MHz": 0.193, "highest_NQR_line_MHz": 0.097}, "B3": {"Vzz_1e21_V_per_m2": -0.54, "asymmetry": 0.48, "Vzz_axis": "along b (towards a neighbouring B)", "isotope": "11B", "quadrupole_coupling_size_MHz": 0.526, "highest_NQR_line_MHz": 0.273}}}, "structure": {"cell": {"a": 3.066, "b": 22.421, "c": 3.229}, "sites": [["Ti", "4i", 0, 0.3889, 0], ["Nb", "4j", 0, 0.1921, 0.5], ["V", "2a", 0, 0, 0], ["B", "4i", 0, 0.2719, 0], ["B", "4j", 0, 0.0786, 0.5], ["B", "4j", 0, 0.4617, 0.5]], "relaxed_in": "r²SCAN", "starting_structure": "a calculated one from the Open Quantum Materials Database"}, "ground_state": {"method": "r²SCAN", "program": "dft", "energy_above_hull_meV_per_atom": 82, "magnetic_order": "none"}, "notes_on_the_results": {"notes": ["By Löwdin's projections, B1's p orbital along the axis of Vzz holds 0.92 electrons, and the two across it 0.86 each on average; B2's p orbital along the axis of Vzz holds 0.86 electrons, and the two across it 0.93 each on average; B3's p orbital along the axis of Vzz holds 0.90 electrons, and the two across it 0.89 each on average. These counts move charge from anions to cations, so they compare only between sites with like neighbours, and to about 0.03 electron. In our tests an imbalance of under 0.2 electron followed the gradient poorly.", "At Ti, Nb and V, a coarser mesh of k-points may change the gradient by up to a quarter, or by 0.04 × 10²¹ V/m² where it is small."]}, "run_times": {"this_property": ["r²SCAN single point with electric field gradients, 2 runs (11 atoms): 4 s (960 k-points) and 10 s (2,340 k-points) on 16 vCPUs.", "r²SCAN single point (11 atoms, 960 k-points): 5 s on 16 vCPUs (AMD EPYC).", "Together these used 5.1 vCPU-minutes."]}}